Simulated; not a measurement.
{"material": "amorphous SiO₂/largely crystalline HfO₂ with an oxide layer of 50% W and 50% Zr", "family": "dipole layers between amorphous silica and largely crystalline hafnia", "design": {"dopant": "W", "codopant": "Zr", "share": 50}, "added_cations_1e14_per_cm2": {"W": 3.63, "Zr": 3.63}, "method": "Learned potentials made this structure. NEP89 quenched the two films, and PET-MAD relaxed them, and then, with every mass set to 25 u, melted the middle of the stack at 5000 K, held it at 3200 K for 4.5 ps, cooled it to 1400 K in 9 ps and then to 100 K, and relaxed it. r²SCAN at 500 eV (PAW, Γ point, dipole correction) then relaxed it for up to 12 steps, towards 0.12 eV/Å. Atoms tagged 0 stayed where the potentials put them, and those tagged 2 moved as one body. The undoped stacks' and crystalline oxides' values were calculated beforehand in the DFT code, with the same PAW files. A threshold shift is the vacuum step of a blank, which is the same stack with a layer of HfO₂, less this stack's.", "check_against_measurements": "This method missed its check: for six elements, differences between mean shifts were 0.32 V off, where 0.25 was allowed and predicting no change gives 0.44. That supports a large change's direction, and not its size. The other quantities are unchecked. No measured shift was compared for W. No measured shift was compared for Zr.", "limits": "There is no silicon channel, gate metal or fixed charge, and the layer was put at the interface by hand. The potentials have no explicit long-range electrostatics. PET-MAD's energies favour large dipoles more than r²SCAN's do, so it probably exaggerates differences between layers. The slab's free faces can set its gap. The melt's height is fixed by an assumed volume for each oxide, which the added thickness mostly repeats.", "note": "This is one small glass. Its step scatters from glass to glass by 0.6 to 1.2 V, depending on the layer, so only the mean of many is a prediction. A state's shares are as the DFT code divides it among the atoms, and another division would give other shares.", "zero_of_the_shifts": "The blank only adds HfO₂ to HfO₂, which should shift nothing, yet its vacuum step lies 0.26 ± 0.05 V from that of the stack with no layer, for an unknown cause. So the zero of these shifts is unsure by about that much, and those from the blank were mostly more negative than the measured ones. This layer's mean shift is negative from the blank and positive from the stack with no layer, so the calculation doesn't show which way it moves a threshold.", "threshold_shift_of_all_cells_V": {"mean": -0.053, "standard_error": 0.065, "cells": 128, "mean_from_the_stack_with_no_layer": 0.211}, "r2SCAN": {"vacuum_step_hafnia_less_silica_eV": -1.643, "slab_gap_eV": 3.176, "highest_filled_state_shares": {"Si": 0.0, "O": 0.95, "Hf": 0.05, "W": 0.0, "Zr": 0.0}, "lowest_empty_state_shares": {"Si": 0.01, "O": 0.39, "Hf": 0.03, "W": 0.53, "Zr": 0.05}, "threshold_shift_V": 0.271, "largest_force_left_eV_per_angstrom": 0.089, "dopants": {"W": {"effective_coordination_number": 4.28, "oxygen_bond_angstrom": 1.81, "share_of_its_oxygens_on_Si": 0.29, "share_of_its_oxygens_on_Hf": 0.29}, "Zr": {"effective_coordination_number": 5.13, "oxygen_bond_angstrom": 2.063, "share_of_its_oxygens_on_Si": 0.37, "share_of_its_oxygens_on_Hf": 0.37}}, "Si_O_Si_bridges": 41, "oxygens_on_one_Si": 14, "O_O_bonds": 0}, "structure_from_the_learned_potentials": {"cell_angstrom": [10.5, 10.5, 30.0], "elements": "Si Si Si O Si O Si O O O O Si Si Si Si O O Si O Si Si O O Si O Si O O Si O O Si O Si O Si Si O Si Si Si O O O O O O O O Si O O O O Si O O O O O O O O O O O O O O O O O O Hf Hf O O O O O O O O O Hf O O O O O O O O Hf O O O Hf O Hf O O Hf O Hf Hf Hf O O O Hf O O Hf Hf O O Hf O O Hf Hf O O O Hf Hf O O Hf Hf O Hf O O O O Hf Hf O O Hf O O O O W Zr O O O O O Zr W O W O O O Zr O O O O O O O Zr O O W", "tags": "1011110001110111010111011010011010000100011100000101010010010000010101112111121121112221222121112212112211222222221122221121211112112121121212211111111111111111111111111111", "positions_angstrom": [[2.719, 7.158, 11.376], [4.583, 10.281, 6.25], [5.357, 6.062, 11.201], [6.257, 3.97, 14.395], [8.735, 0.395, 13.782], [8.372, 3.899, 10.243], [7.96, 3.932, 8.636], [3.571, 0.845, 5.492], [2.392, 4.998, 7.754], [9.353, 0.055, 12.342], [5.723, 6.786, 9.791], [7.923, 7.426, 11.641], [2.43, 1.911, 6.009], [2.662, 10.266, 11.227], [4.544, 2.956, 10.698], [3.114, 0.503, 9.888], [4.439, 0.126, 7.853], [1.563, 2.401, 11.841], [9.932, 1.533, 7.508], [9.322, 3.852, 11.588], [8.998, 9.929, 10.896], [4.18, 6.822, 12.026], [4.771, 2.489, 9.031], [8.344, 8.857, 17.779], [5.127, 4.46, 10.963], [3.667, 1.329, 8.655], [2.983, 6.364, 9.954], [2.744, 3.464, 5.581], [8.448, 7.494, 6.807], [8.714, 7.581, 13.049], [0.691, 8.214, 14.86], [3.612, 7.319, 6.537], [1.569, 6.768, 12.415], [7.721, 10.218, 6.069], [0.664, 5.128, 5.888], [2.115, 6.365, 8.586], [6.062, 6.389, 8.276], [0.154, 2.949, 11.217], [2.249, 4.91, 6.129], [8.604, 1.15, 8.362], [9.87, 1.815, 5.905], [2.922, 2.948, 11.057], [10.154, 8.916, 10.327], [8.733, 6.754, 10.398], [9.361, 3.34, 5.567], [0.924, 1.578, 5.44], [7.606, 2.42, 8.177], [9.434, 7.773, 8.085], [8.337, 8.736, 5.766], [9.913, 7.482, 9.561], [4.711, 6.505, 7.415], [3.86, 10.26, 12.316], [7.852, 10.403, 7.681], [8.416, 9.652, 14.697], [9.651, 4.77, 6.311], [9.295, 4.494, 7.883], [0.661, 6.511, 9.314], [6.132, 10.405, 5.723], [3.072, 6.178, 5.481], [9.853, 5.225, 12.233], [4.128, 8.732, 5.951], [7.008, 7.414, 7.501], [8.808, 6.131, 5.977], [6.715, 4.896, 8.265], [2.352, 7.602, 7.547], [4.61, 1.264, 14.49], [8.712, 0.802, 5.325], [2.407, 8.71, 10.963], [2.51, 1.845, 7.636], [8.839, 0.695, 9.895], [6.682, 6.467, 12.075], [1.505, 0.754, 11.776], [8.688, 1.682, 24.601], [3.77, 6.968, 20.345], [9.015, 10.476, 20.452], [0.499, 5.127, 14.941], [2.16, 5.776, 19.512], [8.657, 3.433, 22.647], [9.668, 8.852, 16.848], [7.083, 8.597, 16.841], [1.003, 8.668, 24.675], [9.796, 8.451, 20.977], [5.426, 3.063, 19.062], [2.094, 1.797, 20.705], [4.812, 5.17, 23.131], [8.691, 8.674, 24.611], [8.655, 10.421, 22.655], [7.724, 5.118, 20.672], [5.932, 3.423, 22.835], [3.442, 1.674, 24.613], [8.66, 6.932, 22.646], [3.016, 0.155, 19.007], [0.687, 6.926, 22.846], [1.505, 1.476, 18.515], [4.182, 7.394, 18.333], [0.312, 3.177, 19.061], [3.443, 8.665, 24.601], [7.401, 6.923, 24.227], [8.063, 3.537, 18.695], [10.067, 5.178, 23.132], [6.759, 5.54, 17.58], [5.95, 9.417, 13.711], [7.396, 3.428, 24.227], [3.408, 6.904, 22.653], [7.805, 7.236, 20.718], [2.306, 10.208, 20.718], [10.068, 8.673, 23.144], [3.402, 10.427, 22.656], [3.403, 3.414, 22.647], [3.441, 5.161, 24.607], [10.068, 1.676, 23.139], [1.001, 1.676, 24.67], [0.998, 5.176, 24.665], [7.399, 10.425, 24.235], [5.719, 10.389, 20.292], [1.23, 7.877, 17.965], [0.68, 3.426, 22.849], [2.152, 10.421, 24.245], [6.252, 8.671, 24.659], [0.681, 10.423, 22.861], [6.283, 4.865, 19.36], [1.532, 4.527, 17.913], [6.246, 5.174, 24.657], [8.642, 7.577, 18.826], [8.688, 5.182, 24.598], [8.6, 5.389, 16.965], [3.672, 3.038, 20.421], [1.994, 8.127, 20.55], [4.738, 1.492, 21.084], [2.151, 6.918, 24.238], [0.469, 7.011, 19.754], [10.302, 5.63, 18.078], [4.811, 1.675, 23.137], [7.256, 9.154, 20.76], [6.249, 1.681, 24.66], [9.724, 1.769, 21.094], [1.214, 0.148, 16.803], [4.819, 8.669, 23.134], [9.29, 3.616, 20.335], [5.927, 10.424, 22.851], [10.215, 5.403, 20.912], [2.152, 3.422, 24.236], [5.933, 6.92, 22.836], [4.471, 4.988, 20.816], [8.838, 3.844, 15.658], [2.908, 5.618, 16.631], [0.948, 8.898, 16.507], [10.489, 6.522, 13.613], [8.492, 3.286, 12.908], [8.552, 6.631, 15.468], [2.94, 8.52, 16.072], [7.66, 8.985, 11.112], [5.3, 7.091, 15.515], [7.235, 8.086, 14.896], [3.896, 7.119, 16.599], [4.435, 8.875, 20.989], [7.565, 2.915, 14.595], [7.332, 1.234, 20.214], [7.067, 2.016, 16.154], [5.652, 0.241, 18.41], [6.85, 1.768, 18.21], [5.945, 6.842, 20.028], [1.606, 2.807, 13.402], [7.229, 1.184, 13.567], [0.482, 0.028, 19.664], [9.542, 1.545, 14.579], [1.211, 2.884, 16.664], [5.296, 1.887, 11.699], [0.38, 3.143, 14.903], [2.853, 3.13, 18.596], [8.415, 10.325, 18.459], [5.318, 0.526, 13.147]]}, "structure_after_r2SCAN": {"cell_angstrom": [10.5, 10.5, 30.0], "elements": "Si Si Si O Si O Si O O O O Si Si Si Si O O Si O Si Si O O Si O Si O O Si O O Si O Si O Si Si O Si Si Si O O O O O O O O Si O O O O Si O O O O O O O O O O O O O O O O O O Hf Hf O O O O O O O O O Hf O O O O O O O O Hf O O O Hf O Hf O O Hf O Hf Hf Hf O O O Hf O O Hf Hf O O Hf O O Hf Hf O O O Hf Hf O O Hf Hf O Hf O O O O Hf Hf O O Hf O O O O W Zr O O O O O Zr W O W O O O Zr O O O O O O O Zr O O W", "tags": "1011110001110111010111011010011010000100011100000101010010010000010101112111121121112221222121112212112211222222221122221121211112112121121212211111111111111111111111111111", "positions_angstrom": [[2.774, 7.162, 11.375], [4.583, 10.281, 6.25], [5.424, 6.075, 11.202], [6.285, 4.016, 14.198], [8.91, 0.482, 13.652], [8.451, 3.951, 10.2], [7.96, 3.932, 8.636], [3.571, 0.845, 5.492], [2.392, 4.998, 7.754], [9.507, 0.052, 12.235], [5.762, 6.809, 9.791], [7.984, 7.445, 11.586], [2.43, 1.911, 6.009], [2.738, 10.278, 11.252], [4.628, 2.974, 10.668], [3.079, 0.49, 9.865], [4.439, 0.126, 7.853], [1.676, 2.462, 11.774], [9.932, 1.533, 7.508], [9.434, 3.866, 11.5], [9.078, 9.917, 10.827], [4.24, 6.829, 12.012], [4.771, 2.489, 9.031], [8.802, 9.001, 17.507], [5.211, 4.476, 10.949], [3.667, 1.329, 8.655], [3.016, 6.42, 9.927], [2.744, 3.464, 5.581], [8.448, 7.494, 6.807], [8.846, 7.627, 12.944], [1.014, 8.325, 14.526], [3.612, 7.319, 6.537], [1.637, 6.667, 12.371], [7.721, 10.218, 6.069], [0.664, 5.128, 5.888], [2.115, 6.365, 8.586], [6.062, 6.389, 8.276], [0.256, 2.958, 11.124], [2.249, 4.91, 6.129], [8.604, 1.15, 8.362], [9.87, 1.815, 5.905], [3.006, 2.982, 10.969], [10.225, 8.901, 10.265], [8.806, 6.713, 10.399], [9.361, 3.34, 5.567], [0.924, 1.578, 5.44], [7.606, 2.42, 8.177], [9.434, 7.773, 8.085], [8.337, 8.736, 5.766], [9.952, 7.46, 9.536], [4.711, 6.505, 7.415], [4.035, 10.222, 12.221], [7.852, 10.403, 7.681], [8.664, 9.765, 14.61], [9.651, 4.77, 6.311], [9.295, 4.494, 7.883], [0.665, 6.456, 9.299], [6.132, 10.405, 5.723], [3.072, 6.178, 5.481], [9.967, 5.126, 12.365], [4.128, 8.732, 5.951], [7.008, 7.414, 7.501], [8.808, 6.131, 5.977], [6.715, 4.896, 8.265], [2.352, 7.602, 7.547], [4.791, 1.154, 14.431], [8.712, 0.802, 5.325], [2.415, 8.724, 11.048], [2.51, 1.845, 7.636], [8.881, 0.706, 9.877], [6.757, 6.495, 12.059], [1.662, 0.818, 11.875], [9.182, 1.868, 24.247], [4.232, 7.138, 19.987], [9.524, 10.648, 20.121], [0.675, 5.234, 15.157], [2.623, 5.929, 19.142], [9.152, 3.619, 22.292], [10.113, 9.05, 16.562], [7.482, 8.65, 16.692], [1.498, 8.854, 24.32], [10.308, 8.646, 20.654], [5.898, 3.26, 18.749], [2.595, 1.954, 20.347], [5.307, 5.357, 22.777], [9.186, 8.861, 24.256], [9.15, 10.608, 22.3], [8.205, 5.282, 20.288], [6.427, 3.61, 22.48], [3.937, 1.861, 24.259], [9.155, 7.119, 22.291], [3.497, 0.315, 18.645], [1.182, 7.113, 22.491], [1.99, 1.629, 18.161], [4.616, 7.505, 17.961], [0.832, 3.348, 18.797], [3.938, 8.852, 24.247], [7.896, 7.11, 23.873], [8.6, 3.671, 18.294], [10.562, 5.365, 22.778], [7.269, 5.716, 17.262], [6.207, 9.402, 13.548], [7.891, 3.614, 23.873], [3.903, 7.09, 22.299], [8.288, 7.404, 20.391], [2.806, 10.368, 20.36], [10.562, 8.86, 22.79], [3.897, 10.614, 22.302], [3.898, 3.601, 22.293], [3.936, 5.348, 24.253], [10.563, 1.862, 22.785], [1.496, 1.863, 24.315], [1.493, 5.363, 24.311], [7.894, 10.612, 23.881], [6.224, 10.558, 20.009], [1.68, 7.961, 17.577], [1.175, 3.612, 22.494], [2.647, 10.608, 23.89], [6.747, 8.858, 24.304], [1.176, 10.61, 22.507], [6.734, 5.079, 19.021], [1.945, 4.682, 17.548], [6.742, 5.361, 24.302], [9.186, 7.753, 18.554], [9.183, 5.369, 24.244], [9.104, 5.438, 16.686], [4.136, 3.216, 20.044], [2.483, 8.292, 20.174], [5.222, 1.682, 20.734], [2.646, 7.104, 23.884], [0.934, 7.172, 19.418], [10.715, 5.736, 17.887], [5.306, 1.862, 22.783], [7.753, 9.307, 20.454], [6.744, 1.867, 24.306], [10.216, 1.948, 20.744], [1.707, 0.26, 16.43], [5.314, 8.856, 22.78], [9.788, 3.794, 19.981], [6.422, 10.611, 22.496], [10.69, 5.587, 20.604], [2.646, 3.608, 23.882], [6.428, 7.107, 22.482], [4.934, 5.173, 20.46], [8.97, 3.994, 15.245], [3.324, 5.704, 16.246], [1.373, 9.025, 16.15], [10.595, 6.553, 13.646], [8.455, 3.247, 12.65], [9.024, 6.804, 15.279], [3.343, 8.61, 15.642], [7.73, 8.988, 11.029], [5.709, 7.1, 15.221], [7.544, 8.159, 14.747], [4.271, 7.216, 16.244], [4.901, 9.052, 20.635], [7.638, 3.009, 14.341], [7.813, 1.408, 19.929], [7.303, 2.104, 15.91], [6.128, 0.398, 18.134], [7.295, 1.943, 17.948], [6.42, 7.03, 19.688], [1.771, 3.026, 13.28], [7.378, 1.195, 13.432], [0.971, 0.188, 19.316], [9.749, 1.659, 14.358], [1.502, 2.931, 16.425], [5.401, 1.907, 11.652], [0.54, 3.234, 14.761], [3.318, 3.307, 18.209], [8.863, 10.482, 18.162], [5.491, 0.491, 13.046]]}, "run_times": ["melt and quench of 2 cells with the learned potential PET-MAD, 64 runs (172 atoms): 2,809 to 6,011 s each on 4 vCPUs (AMD EPYC, Intel Xeon).", "r²SCAN relaxation, 128 runs (172 atoms): 131 to 934 s each on 16 vCPUs (AMD EPYC, Intel Xeon).", "HSE06 single point, 4 runs (172 atoms): 763 to 1,164 s each on 16 vCPUs (Intel Xeon)."]}